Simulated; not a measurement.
{"formula": "Ag2PbPuCl8", "space_group": "P-1", "property": "relaxed structure and formation energy", "method": {"name": "r²SCAN+rVV10", "program": "dft", "known_error": "On compounds of Pa to Cm in our tests, with or without rVV10, it missed over 50 measured formation enthalpies by 0.07 to 0.08 eV per atom and 147 volumes by 2.2% on average."}, "notes": ["A learned potential took the relaxation's first steps, and DFT finished it. No distortion of lower symmetry was looked for, except any that an order of spins or orbitals brings, so the crystal may be unstable against one.", "The values with spin–orbit coupling rest on a further run, with no atom moved and the spins started along c. All the others leave it out. With Pa to Cm we haven't tested the coupling's effect on the formation energy against measurement, and it can differ much between functionals and between programs.", "The hull is built from a list of measured and predicted phases of these elements, in the same method. Most of those were relaxed by a learned potential and then loosely by DFT, which in a few left the potential's cell as it was.", "In our tests the cohesive energies of 22 transition metals missed by 0.4 eV per atom on average, and a compound carries its elements' errors in proportion.", "In our tests the cohesive energies of Th to Cm missed by up to 1 eV per atom.", "Without spin–orbit coupling, which lowers free atoms of Tl, Pb, Bi and Po, the cohesive energy is too high.", "The density takes Pu's mass number as 244.", "A label such as Cl1 counts that element's sites, in the structure's order.", "Our list of phases has no other structure of this formula, so none was compared.", "A partly filled 5f shell has several states in r²SCAN, and a calculation can end in one that is up to 0.1 eV per atom above the lowest, with another gap and another ranking of the magnetic orders.", "The moments on plutonium are the spins alone, without the orbital moment, which opposes the spin and is usually as large or larger. The real moments on plutonium, and their order, may be quite different, or they may vanish. With five 5f electrons plutonium's real moment is about 1 μB at most, and with six it is zero, so a larger spin here doesn't mean a larger real moment.", "Plutonium has no stable isotope, so this crystal is radioactive.", "Its two gaps alone don't show whether spin–orbit coupling has inverted the bands.", "r²SCAN+rVV10 can choose the wrong magnetic order, or give one to a crystal that really has none."], "caution": "Some of these results are doubtful; see the notes after them.", "structure": {"cell": {"a": 6.128, "b": 6.37, "c": 8.377, "alpha": 89.85, "beta": 90.11, "gamma": 91.7}, "sites": [["Ag", "2i", 0.4923, 0.4964, 0.7557], ["Pb", "1a", 0, 0, 0], ["Pu", "1b", 0, 0, 0.5], ["Cl", "2i", 0.2359, 0.8372, 0.2729], ["Cl", "2i", 0.2435, 0.8461, 0.7284], ["Cl", "2i", 0.2616, 0.3331, 0.5029], ["Cl", "2i", 0.266, 0.3603, 0.0058]], "relaxed_in": "r²SCAN+rVV10", "before_relaxation": {"source": "a calculated one from the Alexandria database", "space_group": "P-1", "cell": {"a": 6.447, "b": 6.658, "c": 8.519, "alpha": 93.75, "beta": 95.11, "gamma": 92.82}, "sites": [["Ag", "2i", 0.4475, 0.4682, 0.7722], ["Pb", "1a", 0, 0, 0], ["Pu", "1b", 0, 0, 0.5], ["Cl", "2i", 0.2105, 0.8336, 0.2807], ["Cl", "2i", 0.2228, 0.8449, 0.7322], ["Cl", "2i", 0.261, 0.3153, 0.5159], ["Cl", "2i", 0.2784, 0.3464, 0.0285]]}}, "values": {"formation_energy_eV_per_atom": -1.439, "energy_above_hull_meV_per_atom": 47, "cohesive_energy_eV_per_atom": 3.41, "band_gap_eV": 0.25, "gap_is_direct": false, "least_direct_gap_eV": 0.27, "density_g_per_cm3": 4.83, "volume_Å3_per_atom": 27.24, "magnetic_order": "ferromagnetic", "kind_of_order_is_decided_in_this_method": false, "net_moment_μB_per_formula_unit": 4.0, "formation_energy_with_spin_orbit_eV_per_atom": -1.421, "band_gap_with_spin_orbit_eV": 0.36, "dimensions_of_bonding": 3, "is_polar": false, "nearest_neighbours_Å": {"Pu–Cl": 2.62, "Ag–Cl": 2.63, "Pb–Cl": 2.78}, "neighbours": {"Ag": "6 Cl at 2.63 to 2.84 Å [AgCl₆ octahedron, angles 78 to 103°]", "Pb": "6 Cl (2 at 2.78 and 4 at 2.91 Å) [PbCl₆ octahedron, angles 77 to 103°]", "Pu": "6 Cl (2 at 2.62 and 4 at 2.63 Å) [PuCl₆ octahedron, angles 87 to 93°]", "Cl1 and Cl2": "1 Pu at 2.63 Å, 1 Ag at 2.75 Å and 1 Pb at 2.91 Å", "Cl3": "1 Pu at 2.62 Å and 2 Ag at 2.73 and 2.84 Å", "Cl4": "2 Ag at 2.63 and 2.64 Å and 1 Pb at 2.78 Å"}, "lowest_mixture_of_other_formulas": [{"formula": "PuCl4", "space_group": "C2/c", "share_of_atoms": 0.417, "formation_energy_eV_per_atom": -2.151, "structure_is_by_analogy": true}, {"formula": "AgCl", "space_group": "Fm-3m", "share_of_atoms": 0.333, "formation_energy_eV_per_atom": -0.673, "structure_is_from": "the Materials Project"}, {"formula": "PbCl2", "space_group": "Pnma", "share_of_atoms": 0.25, "formation_energy_eV_per_atom": -1.464, "structure_is_from": "the Materials Project"}], "energy_above_that_mixture_meV_per_atom": 47}, "notes_on_the_results": {"notes": ["Through its 6 Cl, Ag shares edges with 2 Ag, and corners with 4 Pb and 4 Pu. Through its 6 Cl, Pb shares edges with 2 Pu, and corners with 8 Ag. Through its 6 Cl, Pu shares edges with 2 Pb, and corners with 8 Ag.", "The formation energy is relative to fcc Ag, fcc Pb, distorted δ-Pu (not its usual form, antiferromagnetic in r²SCAN+rVV10, unlike the real metal) and Cl₂ molecules.", "The magnetic order is undecided, since the lowest states are too close to rank with confidence.", "The band gap is indirect, from a point near k = (0.19, 0.38, −0.46) to Γ. Both edges of the gap belong to the majority spin. The least direct gap within one spin lies at a point near k = (0.19, 0.36, −0.43). r²SCAN puts the filled 5f levels of plutonium too high and the empty ones too low, so the real gap may be much wider than r²SCAN's, as it was by 1.5 to 2 eV in our tests of three dioxides. Here k is in the reciprocal axes of the conventional cell."]}, "run_times": {"relaxation_and_ground_state": ["The learned potential PET-OMat, first guess at the structure, which DFT may not use (12 atoms): 8 s on 4 vCPUs (AMD EPYC).", "r²SCAN+rVV10 single point, 18 runs (spin-polarised): from 41 s (12 atoms, 60 k-points, light settings) to 13 min (24 atoms, 40 k-points, light settings) on 16 vCPUs, summing to 76 min.", "r²SCAN+rVV10 relaxation, with its SCF unconverged, 7 runs (spin-polarised): from 2.2 min (12 atoms, 120 k-points) to 6.2 min (24 atoms, 60 k-points) on 16 vCPUs, summing to 26 min.", "r²SCAN+rVV10 relaxation, 6 runs (spin-polarised): from 4.0 min (12 atoms, 108 k-points, 2 steps) to 30 min (24 atoms, 32 k-points, 14 steps) on 32 vCPUs (Intel Xeon), summing to 1.7 h.", "r²SCAN+rVV10 relaxation (12 atoms, 60 k-points, spin-polarised, 3 steps): 8.0 min on 16 vCPUs (Intel Xeon).", "r²SCAN+rVV10 single point with band energies, 4 runs (12 atoms, spin-polarised): from 4.3 min (36 k-points, bands at 19 k-points) to 7.5 min (120 k-points, bands at 226 k-points) on 16 vCPUs (Intel Xeon), summing to 24 min.", "r²SCAN+rVV10+SOC single point with band energies, 2 runs (12 atoms, 36 k-points): 3.2 min (bands at 19 k-points) and 21 min (with a search for the band edges over many further k-points) on 16 vCPUs (Intel Xeon).", "Together these used 96 vCPU-hours."]}}